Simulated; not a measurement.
{"formula": "Y5ZrN6", "space_group": "C2/m", "property": "surface energy and work function", "of": {"face": "(1 0 -1)", "termination": "N, with Y5ZrN4 at 0.09 Å beneath it as cut"}, "method": {"name": "r²SCAN on a slab", "program": "dft", "known_error": "In our r²SCAN tests, work functions were 0.2 eV too low on average and up to 0.7 (37 faces of 16 crystals), and five elements' mean surface energies within 21% of measurement; compounds' are untested."}, "notes": ["The surface stress is rough: in our test on one face of a metal, it went from 0.8 to 1.9 N/m with the mesh and the thickness.", "The cut breaks 22.9 Y–Y (3.41 to 3.42 Å), 14.3 Y–N (2.41 to 2.51 Å), 11.4 Y–Zr (3.41 to 3.42 Å) and 2.9 Zr–N (2.32 Å) bonds per nm², for the two new faces together.", "The slab is bare and stoichiometric. A learned potential (PET-OMat) chose its cut and starting positions, from which r²SCAN relaxed it. A reconstruction may have been missed, and no other thickness was tried."], "caution": "Some of these results are doubtful; see the notes after them.", "structure": {"cell": {"a": 5.916, "b": 10.249, "c": 5.915, "beta": 109.47}, "sites": [["Y", "2a", 0, 0, 0], ["Y", "4g", 0, 0.3339, 0], ["Y", "4h", 0, 0.1667, 0.5], ["Zr", "2d", 0, 0.5, 0.5], ["N", "4i", 0.261, 0, 0.7422], ["N", "8j", 0.2404, 0.3402, 0.7417]], "relaxed_in": "r²SCAN", "starting_structure": "a calculated one from the Alexandria database", "slab": {"atoms": 60, "thickness_A": 12.1, "surface_cell": {"a": 6.83, "b": 10.25, "gamma": 90.0}}}, "values": {"surface_energy_J_per_m2": 1.21, "work_function_eV": 1.88, "tensile_surface_stress_averaged_over_directions_N_per_m": 2.6, "outer_atoms_move_out_from_slab_middle_A": {"N": -0.12}}, "ground_state": {"method": "r²SCAN", "program": "dft", "energy_above_hull_meV_per_atom": 0, "magnetic_order": "none"}, "notes_on_the_results": {"notes": ["Those differ slightly, which adds to the error of any difference between the runs, and can by itself fail a check.", "The remaining notes are on the crystal's structure and ground state.", "The ground state's Fermi level lies about 1.3 eV above a gap of about 0.4 eV, with 1 electron between them for every 12 atoms."]}, "run_times": {"this_property": ["The learned potential PET-OMat, first guess at the structure, which DFT may not use (12 atoms): 9 s on 4 vCPUs (AMD EPYC).", "The learned potential PET-OMat, screening and relaxations of candidate slabs, 3 runs (at most 112 atoms): from 26 s (1 face) to 3.6 min (17 faces) on 16 vCPUs, summing to 4.5 min.", "r²SCAN relaxation in a fixed cell (60 atoms, 24 k-points, cell with vacuum, 5 steps): 5 s on one H100 GPU.", "r²SCAN relaxation in a fixed cell, 2 runs (cell with vacuum, 5 steps): 35 s (24 atoms, 49 k-points) and 52 s (60 atoms, 20 k-points) on 16 vCPUs (Intel Xeon).", "r²SCAN single point, 2 runs: 2.1 min (12 atoms, 1,296 k-points) and 3.7 min (60 atoms, 48 k-points, cell with vacuum) on 4 vCPUs (Intel Xeon 6975P-C).", "r²SCAN single point (60 atoms, 48 k-points, cell with vacuum): 4 s on one H100 GPU.", "r²SCAN single point, 2 runs (12 atoms): 36 s (1,300 k-points) and 44 s (1,296 k-points) on 16 vCPUs (Intel Xeon).", "r²SCAN single point (24 atoms, 100 k-points, cell with vacuum): 52 s on 16 vCPUs (Intel Xeon).", "Together these used 2.6 vCPU-hours and 9 s of an H100.", "These runs were for 3 cuts of its faces together."]}}